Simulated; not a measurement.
{"formula": "BaAuSF", "space_group": "Cmme", "property": "point defect", "of": {"defect": "interstitial H"}, "method": {"name": "r²SCAN supercell at one k-point, searched from several starting structures in PBEsol, relaxed in VASP, given its energies by single points in our DFT code, corrected for its size, and set against HSE06's band edges", "program": "VASP 6.6.1 for the supercells' structures, with our DFT code for their energies, our DFT code for the band edges and the permittivity, and pydefect 0.10.1 for the correction", "known_error": "Hydrogen's levels were 0.07 eV from measured ones on average in eight semiconductors; formation energies were 0.5 eV off for Schottky and Frenkel pairs, nearly all in halides, and a like calculation of neutral oxygen vacancies was 0.8 eV off. All those tests but the oxygen vacancies' had VASP's energies for the supercells, and not our DFT code's. The cells weren't relaxed again in our DFT code, which would usually change the energies only slightly. A capture's relaxation and emission peak are more sensitive to that."}, "notes": ["Charges from +1 to −1 were calculated, in a supercell of 48 atoms whose images lie 9.9 Å apart. There, at one mean-value k-point, away from Γ, VASP relaxed eleven defect structures with PBEsol, and then, with r²SCAN, the best at each charge that the defect held. A relaxation stops, often at its first step in the second functional, once it is predicted to gain under 4 meV more in the first or 8 meV in the second, and that gain is counted. One that runs out of steps may have up to 50 meV left. The size correction (after Kumagai and Oba) uses a static permittivity of 10.0 to 11.9 by axis.", "H₂ is taken as no richer than at 1000 K and 1 bar, and all else is at 0 K. Steam and hydrogen's other gaseous compounds are counted only as solids at 0 K, so in a crystal that hydrogen reduces easily the true formation energy is higher.", "The remaining notes are on the crystal's structure and ground state.", "In our tests on compounds of Rh, Ir, Pd, Pt or Au with oxygen or a halogen, the gap in r²SCAN was typically 30 to 50% narrower than HSE06's, which may itself be too wide.", "With spin–orbit coupling a gap in r²SCAN is usually too narrow, so it needn't be nearer the real one than the gap without."], "caution": "Some of these results are doubtful; see the notes after them.", "structure": {"cell": {"a": 6.247, "b": 6.217, "c": 9.185}, "sites": [["Ba", "4g", 0, 0.25, 0.3389], ["Au", "4e", 0.25, 0.25, 0], ["S", "4g", 0, 0.25, 0.8078], ["F", "4b", 0.25, 0, 0.5]], "relaxed_in": "r²SCAN", "starting_structure": "a guess, made by putting other elements into another crystal's structure, and relaxing or resizing it with learned potentials"}, "values": {"host_band_gap_eV": 2.36, "stable_charges": [1, 0, -1], "transition_levels": [{"charges": "+1/0", "above_valence_band_eV": 1.36, "below_conduction_band_eV": 1.0}, {"charges": "0/-1", "above_valence_band_eV": 1.39, "below_conduction_band_eV": 0.97}], "formation_energy_with_fermi_level_at_valence_band_top_eV": {"+1": 0.86, "0": 2.22, "-1": 3.6}, "formation_energy_with_fermi_level_in_mid_gap_eV": 2.04, "growth_for_these_energies": {"favours_the_defect": "most", "chemical_potentials_from_elements_at_0_K_eV": {"H": -0.71}, "in_equilibrium_with": ["H₂ gas at 1000 K and 1 bar"]}, "unpaired_electrons": {"+1": 0, "0": 1, "-1": 0}, "capture_of_a_carrier": {"charge_before": 0, "captures": "hole", "zero_phonon_line_eV": 1.36, "relaxation_energy_eV": 0.37, "mean_phonon_energy_meV": 31, "huang_rhys_factor": null, "classical_barrier_to_nonradiative_capture_eV": null, "emission_peak_if_radiative_eV": 0.99, "emission_width_at_300_K_eV": 0.34}}, "ground_state": {"method": "r²SCAN", "program": "our DFT code", "energy_above_hull_meV_per_atom": 0, "magnetic_order": "none"}, "notes_on_the_results": {"notes": ["Aligned by the mean electrostatic potential, HSE06's valence-band top lies 0.37 eV below r²SCAN's, and its conduction-band bottom 0.08 eV above r²SCAN's, whose gap is 1.91 eV with the supercell's settings. These values leave out spin–orbit coupling, which narrows the ground state's gap by 0.19 eV. Unless it is said below, a deep level stays put while those edges move, so its depth changes by that edge's shift.", "The formation energies and levels are from single points in our DFT code with r²SCAN, at the same k-point, on the structures that VASP relaxed: the perfect cell's and the defect's at charges of +1, 0 and −1. The elements' energies are our DFT code's too, as the chemical potentials are. The structures, the spins, the orbitals that decide which states count and the relaxation that follows a capture are VASP's. So are r²SCAN's own gap and band edges above.", "At a charge of +1, it has 2 Au at 1.70 Å. At a charge of 0, with one unpaired electron and 55% of the atoms' spin on two Au and one H, it has 2 Au at 1.77 Å. At a charge of −1, it has 2 Au at 1.84 Å and 1 Ba at 2.33 Å.", "At a charge of 0 the defect can capture a hole from the valence-band top, which frees 1.36 eV. The atoms then move, by 2.6 amu^½ Å in mass-weighted distance, and give 0.37 eV to phonons, so the emission peaks at 0.99 eV. Of that relaxation, 0.17 eV is the correction for the cell's size, mostly for the ions' polarisation beyond it. The motion and its forces are only those within the cell. By the forces that set off that motion, the phonons' mean energy is 31 meV. That makes the band 0.25 eV wide at half its height in the cold, and 0.34 eV at 300 K. The classical barrier to capture and the Huang–Rhys factor are too sensitive to the small forces that were left on the initial structure to be given. Any error in HSE06's gap passes into these energies. Stiff modes rule the phonons' mean energy, so a Huang–Rhys factor made from it would be a lower bound. In our tests in GaN, this method's emission peaks were 0.15 to 0.9 eV too low.", "The charge 0 is stable by only 0.01 eV, which is within this method's error, so it may not be stable at all. Only its likeliest places were calculated, so a lower one may have been missed. Only the nearest neighbours are listed, so longer bonds may be left out."]}, "run_times": {"this_property": ["Our DFT code, HSE06 single point with band energies (8 atoms, 75 k-points, bands at 2 k-points): 29 s on 16 vCPUs (AMD EPYC).", "Our DFT code, r²SCAN single point with band energies (8 atoms, 128 k-points, bands at 4 k-points): 15 s on 4 vCPUs (Intel Xeon).", "Our DFT code, r²SCAN DFPT Γ-point phonons, permittivity and Born charges with their ground state (8 atoms, 72 k-points, further k-points of its own for the field's response): 55 s on 16 vCPUs (AMD EPYC).", "pydefect, finite-size charge corrections, 13 runs: 2 s each on 4 vCPUs, summing to 26 s.", "Our DFT code, r²SCAN single point, 4 runs (1 k-point): from 22 s (49 atoms, charged cell) to 65 s (49 atoms, spin-polarised) on 4 vCPUs (Intel Xeon), summing to 2.4 min.", "Its runs, timed or not, include those on the perfect crystal, and any on an element, but not those behind its hull of competing phases."]}}